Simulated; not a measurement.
{"film": "amorphous Ga–Zn oxide (Ga:Zn = 5:1)", "defect": "an oxygen vacancy", "series": "Oxygen vacancies in amorphous Ga–Zn oxide (Ga:Zn = 5:1), from site to site", "method": "Plane-wave PAW DFT in our DFT code, at the one k-point (¼, ¼, ¼) and at the film's own fixed lattice. r²SCAN found the structures, with the middle of a smooth cutoff at 330 eV in the searches and then at 540 eV. HSE06, DD-PBE0 and HISS are single points at those structures, at 510 eV. DD-PBE0 has 1/ε∞ = 0.309 of exact exchange, by the film's calculated ε∞, and HISS is a double range-separated hybrid. An even number of electrons was relaxed without spin, and then tested for a lower magnetic state in r²SCAN, but in the hybrids only at saddles with a narrow gap. \"HSE06, relaxed\" is no single point, but has each structure converged again in HSE06. At each charge DFT relaxed starting structures about the site, and for a full shell that stayed there a learned potential proposed more. The lowest form at the site was taken, which needn't be the lowest in the cell. Where hops were searched, it then settled, step by step, into any lower minimum that it reaches with its electrons kept, either over less than 0.2 eV or, if that minimum is no hop away, by a way no higher than its lowest hop. Values are for the settled form unless they say otherwise. A vacancy lies at that O site of the perfect film which is left over when all O are matched to those by the least movement, so it can move while trapped electrons stay on some of the same metals. An ionised one often settles at another site, and its main level then includes that move. Annealing, which wasn't done, would let an ionised one find lower sites and the glass close up further about it, and so raise its levels. A formation energy has the Fermi level at the conduction edge, counts O from ½O₂ and H from ½H₂ at rest, and has Kumagai and Oba's correction for a charge's images. A level (q/q′) is the Fermi level at which those charges tie. Levels are counted from the same method's conduction edge in the perfect cell, with its atoms at rest, so a negative one is in the gap and a positive one in the band. That edge is at Γ, from a 2×2×2 mesh. Electrons that spread over more than a quarter of the atoms are the band's, and give no value. Atoms' shares and charges, lengths and harmonic wavenumbers are r²SCAN's. A free energy adds the ideal gas and three modes for each atom that comes or goes, and no other change in the film's vibrations or edges. To see whether the glass itself had relaxed, each full shell's form was undone, with any missing O put back in the best of up to 25 holes. A form one hop away wasn't, and may include such a gain. It's the end of one of the lowest few hops, and others may end lower. In, Ga and Zn count as bonded to O within 2.65, 2.35 and 2.5 Å, and to H within 2.45, 2.2 and 2.25. A bond to O is broken or made if it passes that by 0.15 Å on both sides. Coordinates are in Å from the O, the vacant site, the H or the middle of two H.", "film's_making": "The film is modelled by 8 cubic, periodic and stoichiometric cells of 174 atoms, with no surface and no hydrogen of their own. A learned potential cooled each from a melt, at 10 K/ps from 1,900 to 700 K, at no pressure. r²SCAN relaxed the cells to zero pressure, though a cube keeps a shear stress of about 1 GPa, and aged them: it put a vacancy (neutral, and +2) or a proton at each O, or a hydride beside each metal atom, relaxed, undid that and relaxed again, and kept any form that was over 0.04 eV lower with no O–O or metal–metal bond. A wider search can still find lower ones. A sputtered or ALD film isn't made so, and its structure may differ.", "known_errors": "At 34 sites r²SCAN's search was repeated with twice the effort and another seed. Of their 60 forms, 49 kept their energy within 0.05 eV. Seven came out lower, by up to 0.4 eV (about 30% of r²SCAN's gap), and four higher, by up to 0.75. Forms in five compositions were relaxed again in cells eight times as large, in r²SCAN at the lower cutoff and with no new search. Some bare vacancies then gave their electrons to the band, and fell by 0.4 to 1.5 eV (30% of r²SCAN's gap or more), so the small cell can hold forms that a film wouldn't. They were all three neutral ones whose filled level lay within 0.3 eV of the conduction edge, three of 13 from there to 0.7, and seven of nine at +1 within 0.6, but none of 13 deeper forms. With electrons kept at the defect, 39 levels moved by 0.05 eV (root mean square; 4% of that gap), and 81 formation energies by 0.06, but 20 others, in which more than five atoms move over 0.5 Å, by 0.18 (15%). At the same structures, 16 r²SCAN levels differed in VASP by 0.04 eV, and 40 formation energies by 0.07 (root mean squares; 3 and 5% of the gap). From each method's conduction edge, 29 levels lay on average 0.57 eV higher in r²SCAN than in the RPA with G₀W₀'s edge, and 0.40 higher in HSE06 (19 and 14% of G₀W₀'s gap). DD-PBE0's and HISS's differed from the RPA's by 2 and 5% of it (root mean squares), though their gaps are 17% wider. Where the ionised vacancy barely stays at its site, how far it settles depends on the search. ", "lab_check": "We found no measured thermodynamic level or formation energy of this defect in an amorphous film, so those and their trends with composition are unchecked. In crystalline ZnO, each method makes the vacancy deep, with no stable +1 charge, as is observed. Its filled level's depth there was 32% (1.0 eV) less than its absorption peak's energy in HSE06, which misses our bar of 0.8 eV, and 9 to 11% less in DD-PBE0 and HISS. With no bar set, 53 neutral vacancies' filled levels in amorphous InGaZnO₄ were compared with the mean optical depths of states in two sorts of transistor, which were put down to vacancies only by comparison with DFT. On average HSE06's were 17 and 31% too shallow, DD-PBE0's 36 and 13% too deep, and HISS's within 15%. HSE06's gap of amorphous InGaZnO₄ is 21% under measured ones, and DD-PBE0's and HISS's are 8 to 9% over.", "cell": {"atoms": "Ga60 Zn12 O102", "side_Å": 12.78, "film's_density_g/cm³": 5.2}, "site": "cell 6, site 129 (GaZn2), an O that was chosen at random, apart from its cell's others", "that_O_in_the_perfect_film": {"its_metals_(and_how_many_O_each_has)": "Ga at 1.82 Å (4 O), Zn at 1.95 Å (4 O), Zn at 2.01 Å (5 O)", "Bader_charge_e": -1.3, "electron's_potential_energy_over_the_mean_at_O_eV": 0.73, "atoms_within_3.5_Å_xyz": "O 0.00 0.00 0.00; Ga -1.71 0.36 0.54; Zn 0.59 -0.82 -1.67; Zn 1.78 0.74 0.57; O 2.38 -0.03 -1.60; O -1.48 2.14 1.23; O 2.26 -0.62 1.99; O -2.94 0.28 -0.91; O -2.66 -0.71 1.70; O -0.20 -0.02 -3.27; O 1.53 2.01 2.29; Ga -0.22 2.16 2.66; O -1.57 -3.06 -0.03"}, "cell's_gap_eV": {"r²SCAN": 2.15, "HSE06": 3.37, "DD-PBE0": 4.68, "HISS": 4.33, "HSE06, relaxed": 3.42}, "calculated_static_permittivity_in_the_correction": 11.0, "charges": [{"charge": "+2", "starting_structures": "28, of which 3 went to another place or bonding", "has_settled_at_another_O_site": {"its_metals_(and_how_many_O_each_has)": "Ga at 1.85 Å (4 O), Ga at 1.91 Å (4 O), Ga at 1.92 Å (4 O)", "Bader_charge_e": -1.33, "electron's_potential_energy_over_the_mean_at_O_eV": -0.2}, "from_the_chosen_site_Å": 3.59, "film's_change": {"furthest_move": "O by 2.58 Å", "move_over_0.5_Å": "7 O, 4 Ga and 2 Zn", "bonds_broken": "4 Ga–O and 1 Zn–O", "bonds_made": "7 Ga–O and 3 Zn–O"}, "atoms_within_3.5_Å_xyz": "Ga 1.23 -1.12 -0.89; O 2.26 -0.51 0.54; O -0.68 2.28 0.32; O 0.54 -0.46 -2.47; Ga 0.41 2.28 -1.25; Ga 1.84 0.53 2.02; O 2.04 1.50 -1.30; O -1.75 -1.87 1.36; O 0.34 -0.25 2.87; O 0.70 -2.84 -0.45; O -2.21 -1.11 -1.64; Ga -1.41 -0.55 2.56; Ga -1.26 -0.02 -2.75; O -0.96 1.83 -2.43; O 1.83 2.31 1.46; Ga -0.81 -3.22 0.62", "formation_energy_eV": {"r²SCAN": 4.54, "HSE06": 4.95, "DD-PBE0": 6.14, "HISS": 6.23, "HSE06, relaxed": 5.0}, "of_which_the_images'_correction_in_r²SCAN_eV": 0.46, "a_lower_form_one_hop_away": {"hop": "the vacancy moves", "barrier_in_r²SCAN_eV": 0.32, "formation_energy_eV": {"r²SCAN": 3.73, "HSE06": 4.01, "DD-PBE0": 5.09, "HISS": 4.94, "HSE06, relaxed": 4.05}}, "formation_energy_at_the_chosen_site,_before_it_settles_eV": {"r²SCAN": 4.67, "HSE06": 4.99, "DD-PBE0": 6.1, "HISS": 6.05, "HSE06, relaxed": 5.04}}, {"charge": "+1", "starting_structures": "2, of which 1 gave electrons to the conduction band", "trapped_electrons": {"of_the_highest_filled_level": "Ga with 3 O has 40% (and gains 0.56 e), Zn with 3 O has 9% (and gains 0.09 e)", "closest_of_those_metals": "Ga–Zn at 3.71 Å, against 3.39 in the perfect film"}, "film's_change": {"furthest_move": "Zn by 0.50 Å", "bonds_made": "1 Zn–O"}, "trapped_electrons'_Kohn–Sham_level_eV": {"r²SCAN": -1.16, "HSE06": -1.76, "DD-PBE0": -2.9, "HISS": -2.37, "HSE06, relaxed": -1.87}, "formation_energy_eV": {"r²SCAN": 4.88, "HSE06": 5.02, "DD-PBE0": 5.62, "HISS": 5.7, "HSE06, relaxed": 5.04}, "of_which_the_images'_correction_in_r²SCAN_eV": 0.15}, {"charge": "0", "starting_structures": "24, of which 3 gave electrons to the conduction band", "trapped_electrons": {"of_the_highest_filled_level": "Ga with 3 O has 27% (and gains 0.77 e), Zn with 3 O has 23% (and gains 0.41 e)", "closest_of_those_metals": "Ga–Zn at 2.60 Å, against 3.39 in the perfect film"}, "film's_change": {"furthest_move": "Zn by 0.49 Å", "bonds_broken": "1 Ga–O", "bonds_made": "1 Zn–O"}, "atoms_within_3.5_Å_xyz": "Ga -1.52 0.05 0.24; Zn 0.35 -0.70 -1.40; O -1.25 1.88 1.00; Zn 2.28 0.74 0.61; O 2.27 0.01 -1.36; O 2.28 -0.66 2.02; O -2.61 -0.77 1.57; O -0.17 -0.01 -3.20; O -3.04 0.27 -0.99; Ga -0.21 1.98 2.56; O 1.58 1.97 2.26; O 0.58 -2.73 -1.98; O 0.61 2.51 -2.30", "trapped_electrons'_Kohn–Sham_level_eV": {"r²SCAN": -1.53, "HSE06": -2.22, "DD-PBE0": -3.36, "HISS": -2.82, "HSE06, relaxed": -2.23}, "formation_energy_eV": {"r²SCAN": 3.93, "HSE06": 3.76, "DD-PBE0": 3.86, "HISS": 4.11, "HSE06, relaxed": 3.76}, "a_lower_form_one_hop_away": {"hop": "the vacancy moves", "barrier_in_r²SCAN_eV": 1.77, "formation_energy_eV": {"r²SCAN": 3.22, "HSE06": 3.03, "DD-PBE0": 3.12, "HISS": 3.36, "HSE06, relaxed": 3.02}}}], "level_(+2/0)_from_the_conduction_edge_eV": {"r²SCAN": -0.3, "HSE06": -0.59, "DD-PBE0": -1.14, "HISS": -1.06, "HSE06, relaxed": -0.62}, "that_level_with_the_lower_forms_one_hop_away_eV": {"r²SCAN": -0.26, "HSE06": -0.49, "DD-PBE0": -0.99, "HISS": -0.79, "HSE06, relaxed": -0.52}, "stable_charge_at_the_conduction_edge,_before_any_hop": {"r²SCAN": "0", "HSE06": "0", "DD-PBE0": "0", "HISS": "0", "HSE06, relaxed": "0"}, "those_methods_agree_on_it": true, "levels_with_every_charge_at_the_chosen_site_eV": {"(+2/0)": {"r²SCAN": -0.37, "HSE06": -0.61, "DD-PBE0": -1.12, "HISS": -0.97, "HSE06, relaxed": -0.64}, "(+2/+1)": {"r²SCAN": 0.21, "HSE06": 0.03, "DD-PBE0": -0.48, "HISS": -0.35, "HSE06, relaxed": 0.01}, "(+1/0)": {"r²SCAN": -0.95, "HSE06": -1.26, "DD-PBE0": -1.76, "HISS": -1.59, "HSE06, relaxed": -1.28}}, "correlation_energy_U_there,_the_second_electron's_level_less_the_first's_eV": {"r²SCAN": -1.16, "HSE06": -1.29, "DD-PBE0": -1.28, "HISS": -1.24, "HSE06, relaxed": -1.29}, "notes": ["At charge +2, the film doesn't go back once the defect is undone, but in r²SCAN stays 0.47 eV over where it began."], "note_on_the_runs": "A run of rough relaxations has up to four, with the time of all and the steps of the longest.", "run_times": ["rough r²SCAN relaxations of a search, in our DFT code, 24 runs (173 to 174 atoms): 90 to 2,544 s each on 4 vCPUs (AMD EPYC, Intel Xeon).", "relaxations with a learned potential, and not DFT, 2 runs (173 atoms): 5 to 6 s each on one shared H100.", "rough r²SCAN relaxations of a search, in our DFT code, 9 runs (173 to 174 atoms): 10 to 70 s each on one H100.", "r²SCAN relaxation and single point, in our DFT code, 5 runs (173 to 174 atoms): 13 to 25 s each on one H100.", "single points in HSE06, DD-PBE0, HISS, with the search for lower states, in our DFT code, 5 runs (173 to 174 atoms): 40 to 147 s each on one H100.", "HSE06 relaxation and single point, in our DFT code, 5 runs (173 to 174 atoms): 19 to 56 s each on one H100.", "the molecule O₂ in each method, in our DFT code (2 atoms): 44 s on one H200.", "r²SCAN force constants by finite differences, in our DFT code (174 atoms): 342 s on 8 vCPUs (AMD EPYC 9755).", "r²SCAN relaxation and single point, in our DFT code (174 atoms): 545 s on 8 vCPUs (Intel Xeon).", "single points in r²SCAN, HSE06, DD-PBE0, HISS, with the search for lower states, in our DFT code (174 atoms): 133 s on one H100.", "single points in HSE06, with the search for lower states, in our DFT code (174 atoms): 40 s on one H100."]}